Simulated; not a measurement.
{"material": "amorphous Si₄₄Te₅₆", "nominal_atomic_percent": {"Si": 44.0, "Te": 56.0}, "how_its_cells_were_made": "A learned potential (a NEP) cooled 6 melts of about 100 atoms (starting temperature 1200 K) at 0.7 K/ps, under 0.3 GPa, and another, PET-MAD, annealed them. VASP, in r²SCAN+rVV10 without spin, then relaxed each glass's atoms and volume at 0 K. The melts were cooled under a load, which was chosen to bring six trial glasses near their measured densities. So fast a quench leaves more disorder than a real glass has, and the composition may really crystallise or unmix.", "cell": "Number 5 of 6. One cell's values scatter about the glass's.", "atoms_in_the_cell": {"Si": 44, "Te": 56}, "structure": {"method": "A learned potential's quench, last relaxed in r²SCAN+rVV10 by our DFT code.", "cubic_cell_side_angstrom": 14.897, "positions_angstrom": {"Si": [[6.77, 1.73, 7.16], [11.08, 13.39, 8.53], [14.63, 13.47, 10.21], [3.48, 13.25, 11.4], [10.04, 7.28, 1.06], [6.45, 13.34, 12.97], [13.38, 6.8, 5.93], [12.34, 9.88, 6.69], [6.27, 8.28, 6.28], [6.58, 6.86, 1.53], [10.29, 8.89, 13.12], [7.51, 2.71, 5.13], [13.52, 6.82, 8.26], [0.62, 3.06, 0.5], [7.37, 10.47, 0.36], [5.85, 9.03, 1.5], [13.81, 13.61, 2.49], [1.34, 3.75, 13.25], [10.6, 2.2, 7.41], [3.63, 4.44, 13.67], [5.71, 4.78, 2.11], [1.82, 0.59, 3.52], [7.13, 11.07, 12.95], [14.22, 3.69, 7.61], [14.2, 10.42, 5.34], [4.91, 6.31, 13.09], [9.3, 6.79, 13.76], [7.06, 6.08, 14.27], [1.05, 12.04, 8.92], [12.16, 3.43, 8.69], [2.26, 10.18, 9.9], [1.61, 1.1, 1.27], [5.46, 9.78, 11.9], [8.64, 1.57, 8.58], [5.9, 3.65, 10.4], [4.24, 11.23, 10.56], [5.94, 10.43, 3.36], [3.78, 3.97, 1.08], [14.8, 0.99, 10.07], [3.97, 8.49, 13.14], [6.14, 8.37, 10.08], [5.12, 9.13, 8.13], [4.94, 0.4, 4.5], [12.71, 5.07, 14.42]], "Te": [[11.17, 7.95, 5.52], [14.39, 0.29, 4.36], [1.6, 4.77, 2.09], [0.66, 5.46, 8.8], [5.77, 14.5, 10.85], [1.02, 12.62, 12.2], [13.64, 4.39, 5.21], [6.02, 14.32, 6.55], [1.73, 8.58, 11.88], [5.87, 11.46, 8.64], [4.17, 13.06, 13.97], [0.7, 1.6, 7.73], [13.04, 2.76, 0.52], [13.34, 9.24, 8.96], [8.64, 6.67, 3.01], [4.41, 7.66, 4.66], [9.22, 10.62, 11.61], [12.63, 8.72, 12.74], [7.0, 1.17, 3.2], [5.92, 4.65, 4.67], [11.44, 5.76, 9.23], [0.8, 12.14, 6.4], [12.6, 2.06, 10.78], [9.9, 9.89, 0.67], [14.6, 5.65, 12.81], [6.93, 12.37, 2.01], [14.22, 11.11, 2.9], [4.79, 2.84, 8.28], [3.69, 10.4, 4.51], [10.11, 0.4, 13.16], [0.39, 13.95, 0.43], [3.18, 2.2, 4.87], [7.4, 3.77, 0.48], [8.5, 8.03, 9.35], [7.58, 6.35, 7.26], [2.68, 8.71, 7.89], [11.89, 0.11, 6.81], [7.68, 10.06, 5.14], [3.48, 9.2, 0.63], [11.46, 13.16, 14.22], [8.78, 14.06, 9.34], [4.9, 6.06, 10.52], [10.6, 4.75, 13.06], [8.41, 3.39, 10.33], [1.81, 1.81, 11.59], [7.75, 14.88, 14.48], [10.4, 11.43, 7.07], [12.44, 6.71, 1.48], [2.78, 13.93, 8.93], [9.94, 3.42, 5.26], [5.07, 2.63, 12.56], [11.35, 13.93, 1.98], [0.32, 8.12, 4.84], [3.5, 13.55, 3.37], [12.3, 12.62, 10.63], [4.05, 1.42, 0.73]]}}, "density": {"method": "The volume that VASP's r²SCAN+rVV10 gave after the learned potential's quench.", "known_error": "It was about 4% under the measured density in 32 chalcogenide glasses and films.", "g_per_cm3": 4.21}, "thermal_conductivity": {"method": "Calculated by the harmonic theory of Allen and Feldman, in r²SCAN+rVV10 without spin, by our plane-wave PAW DFT code. That relaxed the cell's atoms again at its volume, to 0.003 eV/Å, and found its force constants by perturbation theory, at 300 eV and Γ. They were interpolated to 4×4×4 wavevectors, with the long-ranged forces of the Born charges. A mode's diffusivity sums its couplings to the others by the heat flux, and we gave that sum's delta function a Gaussian's standard deviation of 0.4 meV, which is four spacings of the lower half of the modes. The modes have Bose–Einstein statistics, and the structure is frozen at every temperature. Anharmonicity, the long free paths of sound waves, any electrons' heat and a film's interfaces are left out.", "known_error": "It usually reads low, and it failed its check on changes. For about 35 chalcogenide glasses and films at room temperature, it gave a median of about 0.75 of the measured value, and 0.6 to 1.15 for eight in ten. Most bulk selenides read about 0.7, as did Ge₂Sb₂Te₅, the best-measured film, while one laboratory's films and two Te-rich glasses mostly read high. It followed the changes among bulk Ge–Ga–Se glasses, but among like tellurides it did worse than assuming none. Other temperatures are unchecked, and many such glasses soften or crystallise below 600 K.", "at_300_k_w_per_m_k": 0.129, "along_x_y_and_z_at_300_k_w_per_m_k": [0.127, 0.139, 0.121], "by_temperature_w_per_m_k": {"100 K": 0.112, "150 K": 0.12, "200 K": 0.125, "250 K": 0.127, "300 K": 0.129, "400 K": 0.131, "500 K": 0.132, "600 K": 0.132}}, "dielectric_response": {"method": "Perturbation theory in r²SCAN+rVV10 by our DFT code, on one shifted k-point, with the ions' part from the harmonic modes at Γ. One soft mode can dominate that part in a cell.", "known_error": "These weren't checked against measurements, and defect levels in a quenched cell's gap can inflate them. In 99 chalcogenide cells the electronic constant was a median 6% above that of a method in VASP, and the static one 9%. In this cell, the program warned that the k-points may be too few for this response.", "electronic_dielectric_constant": 9.25, "static_dielectric_constant": 11.3, "mean_born_charges_e": {"Si": 1.26, "Te": -0.99}}, "run_times": ["r²SCAN+rVV10 relaxation, perturbation theory with a field and Allen–Feldman sums in our DFT code (100 atoms): 633 s on 16 vCPUs (AMD EPYC)."]}